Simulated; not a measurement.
{"formula": "Mo5GeB2", "space_group": "I4/mcm", "property": "orbital make-up of the electronic states", "method": {"name": "r²SCAN, with Löwdin's projections of the states", "program": "our DFT code", "known_error": "In our tests on 61 crystals, our DFT code and VASP agreed within 0.05 eV on a centre and 1 point on a share nine times in ten, but another choice of orbitals often changes a share by 10 to 60% of itself, and typically moves a centre by 0.1 eV, or by 0.3 for an early metal's d and 0.7 for a metal's p."}, "notes": ["Our DFT code projects the states on free atoms' orbitals, made orthogonal by Löwdin's method, and our own script averages over energy, so counts and shares are approximate.", "A shell's centre is the mean energy of the middle 80% of its filled states, over all its element's atoms, and its marks are the means around their 10% and 90% points. Its count includes its share of the bonds, so a formally empty shell has one too.", "Energies are from the Fermi level, and states are counted down to −17 eV. A shell may have gaps between its marks, so its centre is a mean and needn't be a level. Weight in a distant band can pull a mark far out, and the centre too.", "Densities of states are of both spins, and are converged to about 5%, except beside narrow peaks and in dips. Those at the Fermi level are averaged over about 0.1 eV, so beside a steep edge they take in its tail.", "The rest of the states lies in shells that aren't named, such as most elements' outer s, or in no orbital, as between the atoms. Most metals' empty p shells aren't projected on, so their neighbours' counts and shares take in part of that weight."], "structure": {"cell": {"a": 6.07, "c": 11.158}, "sites": [["Mo", "4c", 0, 0, 0], ["Mo", "16l", 0.161, 0.661, 0.1369], ["Ge", "4a", 0, 0, 0.25], ["B", "8h", 0.3761, 0.8761, 0]], "relaxed_in": "r²SCAN", "starting_structure": "a calculated one, made by putting other elements into a structure from the Materials Project or the Crystallography Open Database and relaxing it with the learned potential PET-OMat"}, "values": {"filled_shells": {"Mo 4d": {"electrons_per_atom": 5.2, "centre_eV": -3.3, "lower_mark_eV": -6.7, "upper_mark_eV": -0.8}, "Ge 4s": {"electrons_per_atom": 1.2, "centre_eV": -10.39, "lower_mark_eV": -11.2, "upper_mark_eV": -6.4}, "Ge 4p": {"electrons_per_atom": 2.8, "centre_eV": -4.46, "lower_mark_eV": -6.4, "upper_mark_eV": -2.5}, "B 2p": {"electrons_per_atom": 2.4, "centre_eV": -4.43, "lower_mark_eV": -7.1, "upper_mark_eV": -2.1}}, "states_at_the_fermi_level_per_eV_per_atom": 0.6, "mean_states_per_eV_per_atom_in_ranges_from_the_fermi_level": {"−1.5 to 0 eV": 0.38, "−0.3 to 0 eV": 0.57, "0 to 0.3 eV": 0.63, "0 to 1.5 eV": 0.78}, "shares_at_the_fermi_level_percent": {"Mo 4d": 91, "B 2p": 4, "Ge 4p": 2, "the rest": 3}, "states_at_the_fermi_level_per_eV_per_atom_of_its_element": {"Mo 4d": 0.87, "Ge 4s": 0.018, "Ge 4p": 0.088, "B 2p": 0.097}}, "ground_state": {"method": "r²SCAN", "program": "our DFT code", "energy_above_hull_meV_per_atom": 27, "magnetic_order": "none"}, "notes_on_the_results": {"notes": ["Within 1.5 eV of the Fermi level the density of states, per eV and atom and averaged over about 0.1 eV, is highest (1.06) at +1.25 eV. Within 1.5 eV of the Fermi level it is lowest (0.19) at −1.30 eV."]}, "run_times": {"this_property": ["Our DFT code, r²SCAN single point with density of states (16 atoms, 7×7×7 k-mesh, 13×13×13 k-mesh for the density of states): 29 s on 16 vCPUs (AMD EPYC)."]}}